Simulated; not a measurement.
{"formula": "LaPd5Ga2", "space_group": "Immm", "property": "plasma frequency and Fermi velocity", "method": {"name": "r²SCAN", "program": "The DFT code and BoltzTraP2 26.3.1", "known_error": "In our tests on 28 metals, its plasma frequencies missed the measured ones by 13% in the median and were mostly too high, most of all in the magnets Fe and FeSn, at 1.7 and 2.6 times the measured."}, "notes": ["BoltzTraP2 interpolated the bands from 250 irreducible k-points. The sums over the Fermi surface are at 300 K, without spin–orbit coupling. The plasma frequency is Drude's, unscreened. All electrons are taken to have one mean free path λ, which isn't calculated. Correlations that make electrons heavier are left out."], "values": {"plasma_frequency_eV": 4.17, "rms_fermi_velocity_1e5_m_per_s": 5.14, "resistivity_times_mean_free_path_1e-16_ohm_m2": 15.6, "lowest_plasma_frequency_eV": 3.46, "highest_plasma_frequency_eV": 4.92, "resistivity_times_mean_free_path_along_best_axis_1e-16_ohm_m2": 12.5, "resistivity_times_mean_free_path_along_worst_axis_1e-16_ohm_m2": 21.3}, "structure": {"cell": {"a": 3.969, "b": 7.081, "c": 10.065}, "sites": [["La", "2a", 0, 0, 0], ["Pd", "2d", 0.5, 0, 0.5], ["Pd", "8l", 0, 0.1955, 0.3562], ["Ga", "4j", 0.5, 0, 0.2589]], "relaxed_in": "r²SCAN", "starting_structure": "a calculated one from the Alexandria database"}, "ground_state": {"method": "r²SCAN", "program": "dft", "energy_above_hull_meV_per_atom": 67, "magnetic_order": "none"}, "notes_on_the_results": {"notes": ["The plasma frequency is 4.92 eV along b, 4.02 along a and 3.46 along c, with a root mean square of 4.17. On their own k-mesh, these sums have 0.45 states per eV and atom at the Fermi level.", "The resistivity times λ is 12.5 × 10⁻¹⁶ Ω m² along b, 15.3 along a and 21.3 along c, with a harmonic mean of 15.6."]}, "run_times": {"this_property": ["r²SCAN single point with band energies (8 atoms, 320 k-points, bands at 98 k-points): 24 s on 4 vCPUs (AMD EPYC).", "r²SCAN single point with band energies, 2 runs (8 atoms, 320 k-points): 13 s (bands at 320 k-points) and 17 s (bands at 250 k-points) on 16 vCPUs (AMD EPYC).", "BoltzTraP2, band interpolation and Boltzmann transport, 2 runs (8 atoms, 4 bands): 6 s (250 irreducible k-points) and 7 s (98 irreducible k-points) on 4 vCPUs (AMD EPYC).", "Together these used 10 vCPU-minutes."]}}